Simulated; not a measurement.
{"formula": "SrMg6Cu2", "space_group": "P4/mmm", "property": "orbital make-up of the electronic states", "method": {"name": "r²SCAN, with Löwdin's projections of the states", "program": "our DFT code", "known_error": "In our tests on 61 crystals, our DFT code and VASP agreed within 0.05 eV on a centre and 1 point on a share nine times in ten, but another choice of orbitals often changes a share by 10 to 60% of itself, and typically moves a centre by 0.1 eV, or by 0.3 for an early metal's d and 0.7 for a metal's p."}, "notes": ["Our DFT code projects the states on free atoms' orbitals, made orthogonal by Löwdin's method, and our own script averages over energy, so counts and shares are approximate.", "A shell's centre is the mean energy of the middle 80% of its filled states, over all its element's atoms, and its marks are the means around their 10% and 90% points. Its count includes its share of the bonds, so a formally empty shell has one too.", "Energies are from the Fermi level, and states are counted down to −12 eV. A shell may have gaps between its marks, so its centre is a mean and needn't be a level. Weight in a distant band can pull a mark far out, and the centre too.", "Densities of states are of both spins, and are converged to about 5%, except beside narrow peaks and in dips. Those at the Fermi level are averaged over about 0.1 eV, so beside a steep edge they take in its tail.", "The empty d shell of Sr is projected on for the shares, and not for the counts.", "The d shell of Sr is wide enough to take in part of the neighbours' states, so its weight at the Fermi level can be too high."], "caution": "Some of these results are doubtful; see the notes after them.", "values": {"filled_shells": {"Cu 3d": {"electrons_per_atom": 9.9, "centre_eV": -2.89, "lower_mark_eV": -3.3, "upper_mark_eV": -2.4}}, "states_at_the_fermi_level_per_eV_per_atom": 0.44, "mean_states_per_eV_per_atom_in_ranges_from_the_fermi_level": {"−1.5 to 0 eV": 0.41, "−0.3 to 0 eV": 0.45, "0 to 0.3 eV": 0.43, "0 to 1.5 eV": 0.42}, "shares_at_the_fermi_level_percent": {"Sr 4d": 20, "Cu 3d": 4, "the rest": 76}, "states_at_the_fermi_level_per_eV_per_atom_of_its_element": {"Sr 4d": 0.79, "Cu 3d": 0.077}}, "structure": {"cell": {"a": 4.433, "c": 10.202}, "sites": [["Sr", "1a", 0, 0, 0], ["Mg", "1b", 0, 0, 0.5], ["Mg", "1d", 0.5, 0.5, 0.5], ["Mg", "4i", 0, 0.5, 0.277], ["Cu", "2h", 0.5, 0.5, 0.1203]], "relaxed_in": "r²SCAN", "starting_structure": "a calculated one from the Alexandria database"}, "ground_state": {"method": "r²SCAN", "program": "our DFT code", "energy_above_hull_meV_per_atom": 72, "magnetic_order": "none"}, "notes_on_the_results": {"notes": ["Within 1.5 eV of the Fermi level the density of states, per eV and atom and averaged over about 0.1 eV, is highest (0.46) at −0.20 eV. Within 1.5 eV of the Fermi level it is lowest (0.34) at −1.15 eV.", "The rest of the states lies in shells that aren't named, such as most elements' outer s, or in no orbital, as between the atoms. At the Fermi level it is so large that the named shells are a poor description. Most metals' empty p shells aren't projected on, so their neighbours' counts and shares take in part of that weight."]}, "run_times": {"this_property": ["Our DFT code, r²SCAN single point with density of states, 2 runs (9 atoms, 256 k-points, 1,575-point k-mesh for the density of states): 10 to 11 s each on 16 vCPUs (AMD EPYC).", "Of these, the runs added for the analysis of the shells (methods run: r²SCAN) used 2.9 vCPU-minutes.", "Of these, the runs added for the analysis of the Fermi level (methods run: r²SCAN) used 2.7 vCPU-minutes.", "A calculation may also rest on runs that weren't added for it."]}}